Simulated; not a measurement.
{"formula": "LiHfON", "space_group": "P4/mmm", "property": "band gap", "method": {"name": "HSE06, without phonons or spin–orbit coupling, but for the values that name the coupling", "program": "dft", "known_error": "In our tests on 27 semiconductors to which it gave under 1 eV, HSE06 missed the measured gap by 0.2 eV on average."}, "notes": ["The change that spin–orbit coupling makes to the gap is from HSE06 made self-consistent with it.", "In our tests on 16 gaps under 4 eV, HSE06 with the coupling was 0.2 eV narrower than measured on average, and it can be 1 eV narrower in an ionic crystal.", "The remaining notes are on the crystal's structure and ground state.", "The ground state's two gaps alone don't show whether spin–orbit coupling has inverted the bands."], "structure": {"cell": {"a": 3.128, "c": 4.183}, "sites": [["Li", "1a", 0, 0, 0], ["Hf", "1d", 0.5, 0.5, 0.5], ["O", "1c", 0.5, 0.5, 0], ["N", "1b", 0, 0, 0.5]], "relaxed_in": "r²SCAN", "starting_structure": "a calculated one from the Open Quantum Materials Database"}, "values": {"band_gap_eV": 0.75, "gap_type": "direct", "valence_top_at": "Γ", "conduction_bottom_at": "Γ", "least_direct_gap_eV": 0.75, "band_gap_with_spin_orbit_eV": 0.63, "least_direct_gap_with_spin_orbit_eV": 0.63}, "ground_state": {"method": "r²SCAN", "program": "dft", "energy_above_hull_meV_per_atom": 36, "band_gap_eV": 0.21, "band_gap_with_spin_orbit_eV": 0.13, "magnetic_order": "none"}, "run_times": {"this_property": ["HSE06 single point with band energies, 6 runs (4 atoms, 567 k-points): from 7 s (bands at 4 k-points) to 10 s (bands at 5 k-points) on 16 vCPUs, summing to 48 s.", "HSE06+SOC single point (4 atoms, 567 k-points): 25 s on 16 vCPUs (Intel Xeon).", "HSE06+SOC single point with band energies, 3 runs (4 atoms, 567 k-points): from 43 s (bands at 5 k-points) to 69 s (bands at 9 k-points) on 16 vCPUs (Intel Xeon), summing to 2.8 min.", "Together these used 64 vCPU-minutes."]}}